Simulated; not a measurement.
{"formula": "Zr4N5", "space_group": "C2/m", "property": "plasma frequency and Fermi velocity", "method": {"name": "r²SCAN", "program": "The DFT code and BoltzTraP2 26.3.1", "known_error": "In our tests on 28 metals, its plasma frequencies missed the measured ones by 13% in the median and were mostly too high, most of all in the magnets Fe and FeSn, at 1.7 and 2.6 times the measured."}, "notes": ["BoltzTraP2 interpolated the bands from 448 irreducible k-points. The sums over the Fermi surface are at 300 K, without spin–orbit coupling. The plasma frequency is Drude's, unscreened. All electrons are taken to have one mean free path λ, which isn't calculated. Correlations that make electrons heavier are left out."], "values": {"plasma_frequency_eV": 2.73, "rms_fermi_velocity_1e5_m_per_s": 4.08, "resistivity_times_mean_free_path_1e-16_ohm_m2": 31.2, "lowest_plasma_frequency_eV": 1.74, "highest_plasma_frequency_eV": 3.63, "resistivity_times_mean_free_path_along_best_axis_1e-16_ohm_m2": 21.9, "resistivity_times_mean_free_path_along_worst_axis_1e-16_ohm_m2": 51.7}, "structure": {"cell": {"a": 10.78, "b": 3.224, "c": 8.121, "beta": 122.56}, "sites": [["Zr", "4i", 0.2327, 0, 0.3178], ["Zr", "4i", 0.4151, 0, 0.1161], ["N", "2a", 0, 0, 0], ["N", "4i", 0.1975, 0, 0.8112], ["N", "4i", 0.3757, 0, 0.6233]], "relaxed_in": "r²SCAN", "starting_structure": "a calculated one from the Open Quantum Materials Database"}, "ground_state": {"method": "r²SCAN", "program": "dft", "energy_above_hull_meV_per_atom": 0, "magnetic_order": "none"}, "notes_on_the_results": {"notes": ["The plasma frequency is 3.63 eV along b, 2.49 at 6° from a and 1.74 at 6° from the normal to the ab plane, with a root mean square of 2.73.", "The resistivity times λ is 21.9 × 10⁻¹⁶ Ω m² along b, 32.1 at 7° from a and 51.7 at 7° from the normal to the ab plane, with a harmonic mean of 31.2."]}, "run_times": {"this_property": ["r²SCAN single point with band energies, 3 runs (9 atoms, 400 k-points): from 7 s (bands at 184 k-points) to 11 s (bands at 320 k-points) on 16 vCPUs (AMD EPYC), summing to 27 s.", "BoltzTraP2, band interpolation and Boltzmann transport, 2 runs (9 atoms, 2 bands): 2 s (184 irreducible k-points) and 3 s (448 irreducible k-points) on 4 vCPUs (Intel Xeon).", "Together these used 7.5 vCPU-minutes."]}}